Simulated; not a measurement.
{"formula": "GeSi2As3", "space_group": "C2/m", "property": "dielectric response", "method": {"name": "r²SCAN perturbation theory for the field, and r²SCAN+rVV10 finite displacements for the vibrations, at 0 K", "program": "dft", "known_error": "In our tests against measurements, in r²SCAN, electronic permittivities of main-group and closed-shell compounds were typically 4% too high (65 crystals), and static ones under 20 were 4% off (85, mostly measured at room temperature)."}, "notes": ["In our tests on crystals that have gaps under 1.5 eV and no Pb or Bi, the electronic permittivity was up to 40% off.", "The indices and the reflectance, at normal incidence, hold well below the gap and above the vibrations, and the polarisability is by Clausius and Mossotti's relation. A single permittivity is a mean over directions, and the single index and the reflectance follow from the mean electronic permittivity. The principal indices are listed lowest first, and the birefringence is their spread.", "Tensors have x along a and y in the plane of a and b, and a Born tensor is that of the atom at its site's listed position, with a row for each direction of the field. An element's sites are numbered in the structure's order.", "The listed frequencies are harmonic, at Γ and transverse, with each degenerate set given once. Stability away from Γ wasn't calculated."], "caution": "Some of these results are doubtful; see the notes after them.", "structure": {"cell": {"a": 16.197, "b": 3.702, "c": 9.669, "beta": 106.38}, "sites": [["Ge", "4i", 0.1322, 0, 0.416], ["Si", "4i", 0.2384, 0, 0.2878], ["Si", "4i", 0.4344, 0, 0.9093], ["As", "4i", 0.1492, 0, 0.0469], ["As", "4i", 0.1652, 0, 0.6791], ["As", "4i", 0.4656, 0, 0.6804]], "relaxed_in": "r²SCAN+rVV10", "starting_structure": "a calculated one from the Open Quantum Materials Database"}, "values": {"static_permittivity": 10.9, "electronic_permittivity": 10.2, "ionic_permittivity": 0.66, "refractive_index": 3.2, "principal_refractive_indices": [2.907, 3.304, 3.369], "birefringence": 0.462, "reflectance_below_the_gap": 0.274, "electronic_polarisability_Å3_per_formula_unit": 25.1, "static_permittivity_tensor": [[9.25, 0, 1.28], [0, 12.2, 0], [1.28, 0, 11.2]], "electronic_permittivity_tensor": [[8.97, 0, 1.0], [0, 11.3, 0], [1.0, 0, 10.4]], "born_charges_e": [{"site": "Ge", "mean": 0.97, "tensor": [[0.11, 0, 0.28], [0, 1.54, 0], [0.33, 0, 1.27]]}, {"site": "Si1", "mean": 1.02, "tensor": [[0.64, 0, 0.6], [0, 1.54, 0], [0.58, 0, 0.9]]}, {"site": "Si2", "mean": 0.92, "tensor": [[0.38, 0, 0.55], [0, 1.33, 0], [0.58, 0, 1.06]]}, {"site": "As1", "mean": -1.1, "tensor": [[-0.72, 0, -0.45], [0, -1.34, 0], [-0.68, 0, -1.25]]}, {"site": "As2", "mean": -0.81, "tensor": [[-0.14, 0, -0.59], [0, -1.48, 0], [-0.71, 0, -0.82]]}, {"site": "As3", "mean": -1.01, "tensor": [[-0.27, 0, -0.39], [0, -1.58, 0], [-0.09, 0, -1.17]]}], "infrared_active_frequencies_cm-1": [69, 95, 107, 148, 167, 180, 248, 252, 266, 281, 345, 365, 378, 402, 447], "permittivity_that_each_adds": [0.03, 0.0, 0.0, 0.03, 0.01, 0.0, 0.0, 0.09, 0.22, 0.01, 0.07, 0.13, 0.04, 0.01, 0.02], "other_optical_frequencies_cm-1": [61, 66, 83, 92, 110, 113, 119, 159, 190, 240, 252, 277, 357, 367, 383, 418, 435, 490], "highest_polar_longitudinal_frequency_cm-1": 448}, "ground_state": {"method": "r²SCAN+rVV10", "program": "dft", "energy_above_hull_meV_per_atom": 7, "magnetic_order": "none"}, "notes_on_the_results": {"notes": ["Light that passes straight through the layers has indices of 3.302 and 3.369, which differ by 0.066. The least direct gap is only 1.10 eV in r²SCAN+rVV10, whose gaps are usually too narrow, so the electronic permittivity and the figures that grow with it may be too large. In our tests r²SCAN's ε∞ was 7% above measurement in GaAs, but 29% in Cu₂O, whose band edge has d states.", "For a field straight across the layers the static permittivity is 8.63. Of the 0.66 that the ions add to the mean permittivity, 0.22 comes from the vibration at 266 cm⁻¹ (kinetic energy 56% Si, 31% As and 13% Ge), 0.13 from that at 365 cm⁻¹ (76% Si and 24% As) and 0.09 from that at 252 cm⁻¹ (50% Ge and 49% As). The polar vibrations' mean frequency, weighted by what each adds and taken over inverse squares, is 205 cm⁻¹.", "The lowest optical vibration's kinetic energy is 60% As, 27% Ge and 13% Si, and the highest one's 97% Si.", "The structure's symmetry forbids piezoelectricity.", "The remaining notes are on the crystal's structure and ground state.", "The crystal lies 7 meV per atom above another structure of this formula, one from OQMD in space group C2/m too but with its atoms arranged differently.", "At its size, the gap in r²SCAN+rVV10 is typically 20 to 40% too narrow, by our tests, and can be under half the real one."]}, "run_times": {"this_property": ["r²SCAN+rVV10 finite-difference Γ-point phonons with their ground state (12 atoms, 96 k-points): 2.0 min on 16 vCPUs (Intel Xeon).", "r²SCAN DFPT permittivity and Born charges with their ground state (12 atoms, 96 k-points, 432-point k-mesh for the density and further k-points of its own for the field's response): 2.4 min on 16 vCPUs (Intel Xeon).", "Together these used 70 vCPU-minutes."]}}